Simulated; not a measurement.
{"material": "R-3m LiPb(01-12) on Ccce AuSn₄(110)", "family": "joints between two conductors", "design": {"substrate": "AuSn4", "film": "LiPb", "fit": 1}, "method": "One abrupt interface between two stoichiometric slabs in vacuum, at 0 K, with the film strained to the substrate. Indices are on the axes of each space group's standard setting. Each crystal was relaxed beforehand in r²SCAN+rVV10 in VASP. The learned potential PET-MAD ranked its faces and endings, and with D3 chose the arrangement, and but for magnetic metals and some other magnets set the film's thinning and inner displacements and each slab's far face, which DFT holds as they are. r²SCAN+rVV10 in our DFT code (PAW, 480 eV, dipole correction) relaxed up to 6 Å on each side of the interface, and the same atoms of each slab alone, for up to three pairs of endings. The values are those of the pair with the highest work of separation less the cost of its two cuts, which is the potential's less what the bare slabs gain in DFT.", "check_against_measurements": {"summary": "The works were compared with published values for 30 pairs. The 6 pairs of solid elements, whose values rest on estimated surface energies, were 0.27 J/m² off (root mean square), but the 24 of a metal on a carbide, nitride or boride, mostly measured as liquid drops and then raised by 28% (the median by which the solid metals' calculated surface energies exceed their liquids' measured surface tensions), were 1.3 J/m² too high on average, and their differences hardly beat predicting none (1.15 against 1.26 J/m²). The work functions of 41 faces, nearly all of elements, were 0.31 eV off, and 0.11 eV too low on average. Works between other compounds, and the distance, are unchecked. About a fifth of the library was added after this comparison: most of its magnets, ordered alloys and semimetals, every crystal of over 24 atoms, and those with Pr, Nd or a noble gas.", "properties": {"work of separation": {"bar": "missed, with an error in a change of 1.18 J/m², against a bar of 0.45 and 1.44 for predicting no change", "least_change_taken_as_resolved": "1.45 J/m²"}, "contact potential": {"bar": "missed, with an error in a change of 0.41 eV, against a bar of 0.30 and 0.82 for predicting no change", "least_change_taken_as_resolved": "0.45 eV"}}}, "warnings": ["Nothing tests how far the two crystals would react in time, or whether this interface could be grown. Other faces, endings or oxygen contents can give very different values."], "caution": "Some of these results are doubtful; see the notes after them.", "substrate": {"formula": "AuSn4", "space_group": "Ccce", "lattice_lengths_A": [6.533, 11.803, 6.516], "face": "(110)", "cells_in_the_ending": 1, "outer_planes_before_relaxing": "AuSn, Sn at 0.4 Å, Sn at 1.4 Å, Sn at 1.9 Å", "on_the_relaxed_bare_face": "each element's outermost atom lies at a depth of 0.0 Å for Sn and 0.6 Å for Au", "bare_work_function_eV": 4.35}, "film": {"formula": "LiPb", "space_group": "R-3m", "lattice_lengths_A": [4.973, 4.973, 6.115], "face": "(01-12)", "cells_in_the_ending": 1, "outer_planes_before_relaxing": "LiPb, LiPb at 2.5 Å", "on_the_relaxed_bare_face": "each element's outermost atom lies at a depth of 0.0 Å for Li and 0.2 Å for Pb", "note": "The lattice lengths are the unstrained crystal's, and the bare levels the strained film's.", "bare_work_function_eV": 3.66}, "fit": "8 cells of LiPb(01-12) on 3 of AuSn₄(110), with [01-1-1] along [1-10], in 131.8 Å² and 155 atoms; the film is strained by −1.7% and −4.2% in the plane and +3.5% along its normal", "values": {"work_of_separation_J_per_m2": 0.98, "shortest_distance_across_A": 2.66, "contact_potential_eV": -0.69}, "standard_errors": {}, "definitions": {"work_of_separation_J_per_m2": "The energy to part the interface into two relaxed slabs, with the film still strained.", "shortest_distance_across_A": "The shortest distance between an atom of the substrate and one of the film.", "contact_potential_eV": "The film's work function less the substrate's, on the bare faces that join."}, "search": ["the learned potential PET-MAD, with D3's dispersion, relaxed 30 placings of 3 pairs of endings, and has a work of separation of 1.02 J/m² for this one", "AuSn₄ ends, before relaxing and in one cell of its face, in AuSn, Sn at 0.4 Å, Sn at 1.4 Å, Sn at 1.9 Å", "LiPb ends, before relaxing and in one cell of its face, in LiPb, LiPb at 2.5 Å"], "other_endings": ["in the same DFT with AuSn₄ ending in Sn, AuSn at 1.1 Å, Sn at 1.4 Å, Sn at 2.3 Å, which ranks 0.12 J/m² behind: contact potential −0.59 eV and work of separation 0.84 J/m², with a bare work function of 4.26 eV for AuSn₄ and Li–Au nearest across (its joined cell's furthest atom, of Li, moved 1.62 Å; less sure, for a rearranged joined cell)", "in the same DFT with AuSn₄ ending in Sn, AuSn at 1.6 Å, Sn at 1.9 Å, Sn at 2.9 Å, which ranks 0.17 J/m² behind: contact potential −0.61 eV and work of separation 0.80 J/m², with a bare work function of 4.27 eV for AuSn₄ and Li–Au nearest across (its joined cell's furthest atom, of Li, moved 1.87 Å; less sure, for a rearranged joined cell)"], "bonding": "shortest distance across 2.66 Å (Li–Au, the film's atom first); contacts within 1.17 times their covalent radii and 0.7 Å of both atoms' shortest: Li–Au 3.0 per nm² at 2.66–2.85 Å, Li–Sn 6.8 per nm² at 2.86–3.08 Å, Pb–Sn 4.6 per nm² at 3.04–3.29 Å, Pb–Au 3.0 per nm² at 3.04–3.15 Å", "structure": {"cell_A": [[0.0, 6.745, 0.0], [-19.547, 0.0, 0.0], [0.0, 0.0, 40.32]], "symbols": "Sn Sn Sn Au Sn Sn Sn Sn Au Sn Sn Sn Sn Au Sn Sn Sn Sn Au Sn Sn Sn Sn Au Sn Sn Sn Sn Au Sn Sn Sn Sn Au Sn Sn Sn Sn Au Sn Sn Sn Sn Au Sn Sn Sn Sn Au Sn Sn Sn Sn Au Sn Sn Sn Sn Au Sn Sn Sn Sn Au Sn Sn Sn Sn Au Sn Sn Sn Sn Au Sn Li Pb Li Pb Li Pb Li Pb Li Pb Li Pb Li Pb Li Pb Li Pb Li Pb Li Pb Li Pb Li Pb Li Pb Li Pb Li Pb Li Pb Li Pb Li Pb Li Pb Li Pb Li Pb Li Pb Li Pb Li Pb Li Pb Li Pb Li Pb Li Pb Li Pb Li Pb Li Pb Li Pb Li Pb Li Pb Li Pb Li Pb Li Pb Li Pb Li Pb", "substrate_atoms": 75, "positions_from_the_learned_potential_A": [[-11.18, 4.91, 7.31], [-11.31, 1.41, 7.88], [-8.4, 1.39, 8.8], [-13.01, 6.12, 9.1], [-8.72, 4.39, 9.02], [-11.84, 3.68, 10.04], [-10.77, 0.38, 10.71], [-7.67, 6.61, 11.6], [-9.77, 4.67, 11.75], [-7.61, 2.84, 11.86], [-10.85, 2.33, 12.96], [-11.95, 5.58, 13.47], [-8.69, 5.03, 14.46], [-13.03, 3.16, 14.64], [-8.69, 1.29, 14.83], [-11.93, 0.77, 15.82], [-10.85, 4.03, 16.41], [-7.58, 3.52, 17.29], [-9.8, 1.6, 17.52], [-7.65, 6.5, 17.57], [-10.78, 5.9, 18.81], [-11.7, 2.37, 19.52], [-8.58, 2.23, 20.13], [-13.1, 0.04, 19.95], [-8.41, 5.17, 20.45], [-4.67, 4.91, 7.31], [-4.79, 1.41, 7.88], [-1.88, 1.39, 8.8], [-6.5, 6.12, 9.1], [-2.21, 4.39, 9.02], [-5.33, 3.68, 10.04], [-4.25, 0.38, 10.71], [-1.16, 6.61, 11.6], [-3.26, 4.67, 11.75], [-1.09, 2.84, 11.86], [-4.34, 2.33, 12.96], [-5.43, 5.58, 13.47], [-2.18, 5.03, 14.46], [-6.52, 3.16, 14.64], [-2.18, 1.29, 14.83], [-5.41, 0.78, 15.79], [-4.33, 4.07, 16.34], [-1.01, 3.47, 17.39], [-3.25, 1.67, 17.47], [-1.21, 6.44, 17.63], [-4.41, 6.03, 18.67], [-5.28, 2.77, 19.24], [-2.34, 2.17, 20.26], [-6.48, 0.38, 20.13], [-2.27, 5.15, 20.52], [-17.7, 4.91, 7.31], [-17.82, 1.41, 7.88], [-14.91, 1.39, 8.8], [-19.53, 6.12, 9.1], [-15.24, 4.39, 9.02], [-18.36, 3.68, 10.04], [-17.28, 0.38, 10.71], [-14.19, 6.61, 11.6], [-16.29, 4.67, 11.75], [-14.12, 2.84, 11.86], [-17.37, 2.33, 12.96], [-18.47, 5.58, 13.47], [-15.21, 5.03, 14.46], [0.0, 3.16, 14.64], [-15.21, 1.29, 14.83], [-18.55, 0.74, 15.79], [-17.38, 4.0, 16.36], [-14.02, 3.36, 17.36], [-16.38, 1.58, 17.4], [-14.27, 6.38, 17.39], [-17.53, 6.01, 18.68], [-18.32, 2.57, 19.41], [-15.18, 1.99, 20.02], [-0.14, 0.23, 20.17], [-15.17, 5.01, 20.19], [-12.4, 0.49, 33.01], [-9.96, 2.17, 32.99], [-9.95, 0.48, 30.41], [-12.4, 2.17, 30.5], [-12.4, 0.48, 27.89], [-9.96, 2.16, 27.89], [-10.01, 0.53, 25.35], [-12.45, 2.19, 25.34], [-12.5, 0.62, 22.5], [-10.26, 2.4, 22.75], [-7.52, 0.49, 33.01], [-5.08, 2.17, 32.99], [-5.07, 0.48, 30.41], [-7.51, 2.17, 30.5], [-7.51, 0.48, 27.89], [-5.07, 2.16, 27.89], [-5.12, 0.46, 25.19], [-7.55, 2.13, 25.33], [-7.67, 0.53, 22.63], [-4.99, 2.05, 22.38], [-2.63, 0.49, 33.01], [-0.19, 2.17, 32.99], [-0.18, 0.48, 30.41], [-2.62, 2.17, 30.5], [-2.62, 0.48, 27.89], [-0.18, 2.16, 27.89], [-0.26, 0.46, 25.34], [-2.7, 2.13, 25.43], [-2.47, 0.44, 22.83], [-19.53, 2.11, 22.68], [-17.29, 0.49, 33.01], [-14.85, 2.17, 32.99], [-14.84, 0.48, 30.41], [-17.28, 2.17, 30.5], [-17.29, 0.48, 27.89], [-14.84, 2.16, 27.89], [-14.9, 0.52, 25.5], [-17.34, 2.15, 25.13], [-17.23, 0.39, 21.67], [-14.84, 2.28, 23.08], [-12.4, 3.86, 33.01], [-9.96, 5.55, 32.99], [-9.95, 3.86, 30.41], [-12.4, 5.54, 30.5], [-12.4, 3.85, 27.89], [-9.96, 5.54, 27.89], [-9.95, 3.85, 25.42], [-12.43, 5.52, 25.33], [-12.45, 4.46, 21.42], [-10.13, 5.6, 22.92], [-7.52, 3.86, 33.01], [-5.08, 5.55, 32.99], [-5.07, 3.86, 30.41], [-7.51, 5.54, 30.5], [-7.51, 3.85, 27.89], [-5.07, 5.54, 27.89], [-5.15, 3.84, 25.24], [-7.56, 5.58, 25.29], [-7.51, 3.79, 22.88], [-5.01, 5.53, 22.34], [-2.63, 3.86, 33.01], [-0.19, 5.55, 32.99], [-0.18, 3.86, 30.41], [-2.62, 5.54, 30.5], [-2.62, 3.85, 27.89], [-0.18, 5.54, 27.89], [-0.26, 3.84, 25.4], [-2.72, 5.54, 25.4], [-2.51, 3.74, 23.0], [-19.52, 5.49, 22.8], [-17.29, 3.86, 33.01], [-14.85, 5.55, 32.99], [-14.84, 3.86, 30.41], [-17.28, 5.54, 30.5], [-17.29, 3.85, 27.89], [-14.84, 5.54, 27.89], [-14.93, 3.87, 25.54], [-17.35, 5.54, 25.32], [-17.22, 3.81, 21.98], [-14.93, 5.63, 23.12]], "relaxed_positions_A": [[-11.18, 4.91, 7.31], [-11.31, 1.41, 7.88], [-8.4, 1.39, 8.8], [-13.01, 6.12, 9.1], [-8.72, 4.39, 9.02], [-11.84, 3.68, 10.04], [-10.77, 0.38, 10.71], [-7.67, 6.61, 11.6], [-9.77, 4.67, 11.75], [-7.61, 2.84, 11.86], [-10.85, 2.33, 12.96], [-11.95, 5.58, 13.47], [-8.69, 5.03, 14.46], [-13.03, 3.16, 14.64], [-8.69, 1.29, 14.83], [-11.94, 0.77, 15.86], [-10.84, 4.05, 16.4], [-7.59, 3.5, 17.3], [-9.79, 1.61, 17.51], [-7.66, 6.48, 17.62], [-10.77, 5.91, 18.79], [-11.71, 2.37, 19.52], [-8.58, 2.19, 20.12], [-13.11, 0.04, 19.89], [-8.42, 5.16, 20.45], [-4.67, 4.91, 7.31], [-4.79, 1.41, 7.88], [-1.88, 1.39, 8.8], [-6.5, 6.12, 9.1], [-2.21, 4.39, 9.02], [-5.33, 3.68, 10.04], [-4.25, 0.38, 10.71], [-1.16, 6.61, 11.6], [-3.26, 4.67, 11.75], [-1.09, 2.84, 11.86], [-4.34, 2.33, 12.96], [-5.43, 5.58, 13.47], [-2.18, 5.03, 14.46], [-6.52, 3.16, 14.64], [-2.18, 1.29, 14.83], [-5.41, 0.78, 15.81], [-4.33, 4.1, 16.32], [-1.0, 3.43, 17.41], [-3.26, 1.68, 17.44], [-1.24, 6.41, 17.65], [-4.41, 6.01, 18.67], [-5.29, 2.75, 19.23], [-2.37, 2.11, 20.22], [-6.48, 0.36, 20.17], [-2.24, 5.11, 20.47], [-17.7, 4.91, 7.31], [-17.82, 1.41, 7.88], [-14.91, 1.39, 8.8], [-19.53, 6.12, 9.1], [-15.24, 4.39, 9.02], [-18.36, 3.68, 10.04], [-17.28, 0.38, 10.71], [-14.19, 6.61, 11.6], [-16.29, 4.67, 11.75], [-14.12, 2.84, 11.86], [-17.37, 2.33, 12.96], [-18.47, 5.58, 13.47], [-15.21, 5.03, 14.46], [0.0, 3.16, 14.64], [-15.21, 1.29, 14.83], [-18.55, 0.74, 15.81], [-17.38, 4.04, 16.34], [-13.97, 3.27, 17.42], [-16.39, 1.61, 17.38], [-14.35, 6.28, 17.37], [-17.52, 5.98, 18.7], [-18.29, 2.53, 19.39], [-15.23, 1.92, 20.03], [-0.14, 0.22, 20.19], [-15.14, 4.97, 20.2], [-12.42, 0.5, 33.08], [-9.98, 2.18, 33.06], [-9.97, 0.49, 30.48], [-12.42, 2.18, 30.57], [-12.42, 0.49, 27.96], [-9.98, 2.17, 27.96], [-9.98, 0.52, 25.45], [-12.43, 2.18, 25.34], [-12.5, 0.63, 22.41], [-10.25, 2.36, 22.77], [-7.54, 0.5, 33.08], [-5.1, 2.18, 33.06], [-5.09, 0.49, 30.48], [-7.53, 2.18, 30.57], [-7.53, 0.49, 27.96], [-5.09, 2.17, 27.96], [-5.1, 0.47, 25.21], [-7.52, 2.14, 25.35], [-7.67, 0.52, 22.64], [-5.03, 2.05, 22.4], [-2.65, 0.5, 33.08], [-0.21, 2.18, 33.06], [-0.2, 0.49, 30.48], [-2.64, 2.18, 30.57], [-2.64, 0.49, 27.96], [-0.2, 2.17, 27.96], [-0.25, 0.47, 25.41], [-2.68, 2.13, 25.38], [-2.5, 0.41, 22.75], [-19.59, 2.11, 22.71], [-17.31, 0.5, 33.08], [-14.87, 2.18, 33.06], [-14.86, 0.49, 30.48], [-17.3, 2.18, 30.57], [-17.31, 0.49, 27.96], [-14.86, 2.17, 27.96], [-14.91, 0.53, 25.59], [-17.35, 2.15, 25.07], [-17.25, 0.38, 21.66], [-14.82, 2.28, 23.1], [-12.42, 3.87, 33.08], [-9.98, 5.56, 33.06], [-9.97, 3.86, 30.48], [-12.42, 5.55, 30.57], [-12.42, 3.86, 27.96], [-9.98, 5.55, 27.96], [-9.93, 3.86, 25.48], [-12.43, 5.53, 25.34], [-12.38, 4.49, 21.38], [-10.12, 5.6, 22.99], [-7.54, 3.87, 33.08], [-5.1, 5.56, 33.06], [-5.09, 3.86, 30.48], [-7.53, 5.55, 30.57], [-7.53, 3.86, 27.96], [-5.09, 5.55, 27.96], [-5.12, 3.84, 25.23], [-7.52, 5.57, 25.23], [-7.55, 3.75, 22.86], [-5.06, 5.5, 22.39], [-2.65, 3.87, 33.08], [-0.21, 5.56, 33.06], [-0.2, 3.86, 30.48], [-2.64, 5.55, 30.57], [-2.64, 3.86, 27.96], [-0.2, 5.55, 27.96], [-0.26, 3.84, 25.46], [-2.71, 5.53, 25.38], [-2.57, 3.75, 22.96], [-19.54, 5.46, 22.84], [-17.31, 3.87, 33.08], [-14.87, 5.56, 33.06], [-14.86, 3.86, 30.48], [-17.3, 5.55, 30.57], [-17.31, 3.86, 27.96], [-14.86, 5.55, 27.96], [-14.93, 3.86, 25.6], [-17.35, 5.55, 25.36], [-17.2, 3.76, 21.91], [-14.92, 5.62, 23.15]], "largest_force_eV_per_A": 0.018}, "notes_on_the_results": {"warnings": ["The joined cell has rearranged, moving an atom of Li in LiPb by 1.6 Å, and another search could end elsewhere."]}, "run_times": ["structure search with the learned potential PET-MAD and D3 (155 atoms): 293 s on 16 vCPUs (AMD EPYC).", "r²SCAN+rVV10 relaxation of a slab in our DFT code, 7 runs (75 to 155 atoms): 168 to 1,096 s each on 16 vCPUs (AMD EPYC).", "r²SCAN+rVV10 single point of a slab in our DFT code, 3 runs (155 atoms): 185 to 376 s each on 60 vCPUs (AMD EPYC, Intel Xeon).", "r²SCAN+rVV10 single point of a slab in our DFT code, 4 runs (75 to 80 atoms): 68 to 167 s each on 16 vCPUs (AMD EPYC, Intel Xeon)."]}